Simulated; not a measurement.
{"formula": "AgGeBO4", "space_group": "I-4", "property": "effective masses", "method": {"name": "r²SCAN without spin–orbit coupling or phonons, as the bare bands' conductivity masses, averaged over each edge's carriers at 300 K", "program": "The DFT code and BoltzTraP2 26.3.1", "known_error": "We have no test on bands as narrow as its holes', whose masses depend strongly on the functional, and whose real carriers often hop as small polarons, while in our tests the electrons' masses of 12 semiconductors were 8% off HSE06's."}, "notes": ["A carrier's mass is the harmonic mean over directions.", "The distance to the next band is the least at one k-point, among the states within 0.1 eV of the edge.", "Coordinates of k are in the reciprocal axes of the conventional cell.", "The remaining notes are on the crystal's structure and ground state.", "r²SCAN puts Cu's and Ag's filled d levels too high, so such a compound's gap is typically 0.8 to 1.5 eV too narrow, and can close."], "values": {"electron_mass_mₑ": 0.41, "electron_masses_by_direction_mₑ": {"in the ab plane": 0.41, "along c": 0.43}, "electron_density_of_states_mass_mₑ": 0.41, "effective_density_of_conduction_states_at_300_K_per_cm3": 6.5e+18, "conduction_bottom_at": "Γ", "distance_to_the_next_conduction_band_eV": 4.52, "hole_mass_mₑ": 3.9, "hole_masses_by_direction_mₑ": {"in the ab plane": 3.0, "along c": 9.1}, "hole_density_of_states_mass_mₑ": 14, "effective_density_of_valence_states_at_300_K_per_cm3": 1.4e+21, "valence_top_at": "near k = (0.14, 0.64, 0)", "distance_to_the_next_valence_band_eV": 0.62}, "structure": {"cell": {"a": 4.872, "c": 7.034}, "sites": [["Ag", "2a", 0, 0, 0], ["Ge", "2b", 0, 0, 0.5], ["B", "2c", 0, 0.5, 0.25], ["O", "8g", 0.1214, 0.2767, 0.3646]], "relaxed_in": "r²SCAN", "starting_structure": "a calculated one from the Open Quantum Materials Database"}, "ground_state": {"method": "r²SCAN", "program": "dft", "energy_above_hull_meV_per_atom": 47, "magnetic_order": "none"}, "run_times": {"this_property": ["r²SCAN single point with band energies, 7 runs (7 atoms, 5×5×5 k-mesh): from 6 s (bands at 24 k-points) to 19 s (bands at 320 k-points) on 4 vCPUs (AMD EPYC), summing to 79 s.", "BoltzTraP2, band interpolation and Boltzmann transport (7 atoms, 2 bands, 478 irreducible k-points): 28 s on 4 vCPUs (AMD EPYC).", "Together these used 7.1 vCPU-minutes."]}}